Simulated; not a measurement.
{"property": "the formation energy of a kink in a step, from a kinked vicinal face", "crystal": "fcc Al", "terrace": "(111)", "step": "the A step (close-packed, with a square microfacet)", "kinked_faces": "(15 13 23)", "series": ["Kinks in the A step (close-packed, with a square microfacet) on Al(111), by the kinks' spacing", "Kinks every 4.5 periods in the A step (close-packed, with a square microfacet) between the (111) terraces of fcc crystals, by the crystal"], "method": "Plane-wave PAW DFT in VASP 6.6.1, in r²SCAN+rVV10, PBEsol, RPBE and LDA, with the dataset Al (made for PBE), a cutoff of 400 eV and 0.6 eV of first-order Methfessel–Paxton smearing, from which the energies are extrapolated to none. In rVV10, b is 11.95. PBEsol relaxed the atoms, keeping their symmetry, until no force passed 0.009 eV/Å, with rough real-space projectors and at least 20 k-points in the whole zone. Each method's energy is a single point on that structure, stretched to the method's own bulk lattice, on at least 60 k-points in PBEsol and as dense a mesh in the others. Each slab's energy includes a small correction for the truncation of its Ewald sum. The runs have no spin. There is no spin–orbit, zero-point or thermal term. No reconstruction was tried, though some real faces and edges have one.", "definitions": "At a kink a step moves sideways by one row of atoms. Its energy is that of a vicinal face with regularly kinked steps, less that of its terraces, from flat slabs, and less that of the same length of straight step, from a vicinal face with nearly the same terraces' width and thickness. It includes the kinks' interaction at this spacing. The distance between thermal kinks is an estimate for independent single kinks with no vibrational entropy: a × (1 + exp(ε/kT)/2), where a is the spacing of the edge's atoms and ε is the kink's energy. Each slab was cut from the bulk crystal with a centre of inversion, so that its two faces are alike, and no atom is held. Lengths are in Å, and atoms are listed from the outermost in. Neighbours are those within 3.41 Å as cut. An atom's move and the mean change in its distances to them are from the slab as cut.", "kink_energy_meV": {"r²SCAN+rVV10": 93, "PBEsol": 103, "RPBE": 81, "LDA": 97}, "changes_in_PBEsol's_kink_energy_in_numerical_checks": {"slabs about 18 Å thick in place of 24": "-17 meV (16%)", "a k-mesh about 1.25 times as coarse each way": "-3 meV (3%)"}, "mean_distance_between_thermal_kinks_nm": {"25 °C": {"r²SCAN+rVV10": 5.6, "PBEsol": 8.1, "RPBE": 3.7, "LDA": 6.4}, "200 °C": {"r²SCAN+rVV10": 1.7, "PBEsol": 2.1, "RPBE": 1.3, "LDA": 1.8}, "400 °C": {"r²SCAN+rVV10": 0.99, "PBEsol": 1.1, "RPBE": 0.86, "LDA": 1.0}}, "straight_step's_energy_at_this_thickness_meV_per_period": {"r²SCAN+rVV10": 260, "PBEsol": 238, "RPBE": 195, "LDA": 232}, "in_PBEsol": {"kinked_slabs": [{"kinks'_spacing_ang": 12.8, "terraces'_mean_width_ang": 9.3, "missing_neighbours_per_kink_beyond_the_straight_step's": 1.0, "fall_in_the_kink's_energy_by_relaxation_meV": 35, "face": "(15 13 23)", "atoms": {"Al": 176}, "thickness_in_the_terrace's_layers": 10.4, "cell_ang": [[13.013, 0.0, 0.0], [0.31, 9.413, 0.0], [0.0, 0.0, 35.1]], "upper_face's_atoms_that_lack_neighbours": ["Al at 2.10 7.75 29.01; 6 neighbours; moved by +0.09 -0.11 -0.11; bonds -2.5%", "Al at 4.83 7.27 28.91; 7 neighbours; moved by +0.03 -0.06 -0.08; bonds -1.3%", "Al at 7.59 6.77 28.79; 7 neighbours; moved by +0.00 -0.05 -0.06; bonds -1.1%", "Al at 10.37 6.27 28.66; 7 neighbours; moved by -0.01 -0.03 -0.06; bonds -1.0%", "Al at 13.18 5.81 28.56; 8 neighbours; moved by +0.01 +0.03 -0.03; bonds -0.2%", "Al at 2.99 5.20 28.39; 9 neighbours; moved by +0.04 -0.05 -0.06; bonds -0.8%", "Al at 5.75 4.72 28.28; 9 neighbours; moved by +0.02 -0.02 -0.04; bonds -0.7%", "Al at 8.52 4.22 28.16; 9 neighbours; moved by +0.00 +0.00 -0.03; bonds -0.6%", "Al at 11.30 3.71 28.05; 9 neighbours; moved by -0.01 +0.02 -0.01; bonds -0.4%", "Al at 1.06 3.22 27.94; 9 neighbours; moved by -0.02 +0.04 +0.01; bonds -0.2%", "Al at 3.87 2.66 27.80; 9 neighbours; moved by +0.00 +0.00 +0.01; bonds -0.4%", "Al at 6.66 2.16 27.67; 9 neighbours; moved by +0.00 +0.02 +0.01; bonds -0.4%", "Al at 9.45 1.65 27.54; 9 neighbours; moved by +0.00 +0.04 +0.01; bonds -0.4%", "Al at 12.23 1.14 27.44; 9 neighbours; moved by -0.01 +0.04 +0.04; bonds -0.2%", "Al at 2.00 0.61 27.44; 10 neighbours; moved by -0.02 +0.03 +0.17; bonds +1.1%", "Al at 4.80 0.08 27.26; 10 neighbours; moved by +0.00 +0.03 +0.13; bonds +0.8%", "Al at 7.91 8.99 27.14; 10 neighbours; moved by +0.01 +0.04 +0.14; bonds +0.8%", "Al at 10.68 8.48 27.00; 10 neighbours; moved by -0.01 +0.05 +0.13; bonds +0.6%", "Al at 0.42 7.96 26.78; 11 neighbours; moved by -0.04 +0.05 +0.05; bonds +0.2%"]}], "straight_slab": {"terraces'_width_ang": 9.0, "face": "(335)", "atoms": {"Al": 38}, "thickness_in_the_terrace's_layers": 10.4, "cell_ang": [[2.84, 0.0, 0.0], [1.42, 9.311, 0.0], [0.0, 0.0, 34.7]], "upper_face's_atoms_that_lack_neighbours": ["Al at 2.13 6.78 28.61; 7 neighbours; moved by +0.00 -0.04 -0.07; bonds -1.0%", "Al at 0.71 4.43 28.04; 9 neighbours; moved by +0.00 +0.00 -0.03; bonds -0.5%", "Al at 2.13 2.09 27.46; 9 neighbours; moved by +0.00 +0.03 +0.01; bonds -0.4%", "Al at 2.13 9.02 26.98; 10 neighbours; moved by +0.00 +0.04 +0.13; bonds +0.8%"]}}, "bulk_lattices_ang": {"r²SCAN+rVV10": {"a": 3.983}, "PBEsol": {"a": 4.016}, "RPBE": {"a": 4.061}, "LDA": {"a": 3.99}}, "doubts": ["Some of these results are doubtful; see the notes after them."], "notes_on_the_results": {"doubts": ["A numerical check moves PBEsol's 103 meV by 17 meV, so the values may be off by about as much."]}, "run_times": ["r²SCAN+rVV10 fit of a bulk lattice, in VASP (1 atoms): 88 s on 16 vCPUs (AMD EPYC).", "PBEsol fit of a bulk lattice, in VASP (1 atoms): 15 s on 16 vCPUs (AMD EPYC).", "RPBE fit of a bulk lattice, in VASP (1 atoms): 16 s on 16 vCPUs (Intel Xeon).", "LDA fit of a bulk lattice, in VASP (1 atoms): 16 s on 16 vCPUs (AMD EPYC).", "PBEsol relaxation of a slab, in VASP, 3 runs (38 to 176 atoms): 320 to 6,747 s each on 32 vCPUs (AMD EPYC).", "r²SCAN+rVV10 single point of a slab, in VASP, 2 runs (38 to 176 atoms): 1,047 to 22,698 s each on 32 vCPUs (AMD EPYC, Intel Xeon).", "PBEsol relaxation of a slab, in VASP, 10 runs (3 to 28 atoms): 23 to 192 s each on 16 vCPUs (AMD EPYC, Intel Xeon).", "r²SCAN+rVV10 single point of a slab, in VASP, 9 runs (3 to 11 atoms): 67 to 371 s each on 16 vCPUs (AMD EPYC, Intel Xeon).", "PBEsol single point of a slab, in VASP, 5 runs (38 to 176 atoms): 409 to 9,442 s each on 32 vCPUs (AMD EPYC, Intel Xeon).", "PBEsol single point of a slab, in VASP, 10 runs (3 to 28 atoms): 31 to 516 s each on 16 vCPUs (AMD EPYC, Intel Xeon).", "RPBE single point of a slab, in VASP, 2 runs (38 to 176 atoms): 400 to 9,669 s each on 32 vCPUs (AMD EPYC, Intel Xeon).", "RPBE single point of a slab, in VASP, 9 runs (3 to 11 atoms): 23 to 166 s each on 16 vCPUs (AMD EPYC, Intel Xeon).", "LDA single point of a slab, in VASP, 2 runs (38 to 176 atoms): 452 to 8,878 s each on 32 vCPUs (Intel Xeon).", "LDA single point of a slab, in VASP, 9 runs (3 to 11 atoms): 11 to 164 s each on 16 vCPUs (AMD EPYC, Intel Xeon)."]}